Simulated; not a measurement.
{"formula": "CaZrO3", "space_group": "P4/mbm", "property": "refractive index and optical absorption", "method": {"name": "r²SCAN by independent particles, moved to HSE06's gap, without excitons, local fields, phonons or spin–orbit coupling", "program": "dft", "known_error": "In our tests on 54 crystals with direct gaps over 1.2 eV, it missed the refractive index measured below the gap by 3% on average, while Abbe numbers were about a quarter too high, and absorption near the edge was often only half the measured."}, "notes": ["The remaining notes are on the crystal's structure and ground state.", "The gap in r²SCAN is typically 20 to 30% too narrow, by our tests."], "values": {"refractive_index_at_long_wavelengths": 1.99, "electronic_permittivity": 3.94, "refractive_index_at_589_nm": 2.02, "refractive_index_at_589_nm_by_polarisation": {"across c": 2.02, "along c": 2.03}, "birefringence_at_long_wavelengths": 0.017, "birefringence_at_589_nm": 0.016, "abbe_number": 37, "onset_of_direct_absorption_at_1_per_μm_eV": 5.41, "onset_above_band_gap_eV": 0.54, "onset_of_direct_absorption_at_10_per_μm_eV": 5.81, "direct_absorption_at_589_nm_per_μm": 0, "efficiency_of_an_ideal_solar_cell_0.5_μm_thick_by_direct_absorption_percent": 0.0}, "measured": ["Measured on CaZrO3 (orthorhombic perovskite, Pnma): refractive index 2.06 (at 589 nm, greatest principal value).", "Measured on CaZrO3 (orthorhombic perovskite, Pnma): refractive index 2.05 (at 589 nm, least principal value)."], "structure": {"cell": {"a": 5.656, "c": 4.126}, "sites": [["Ca", "2c", 0, 0.5, 0.5], ["Zr", "2a", 0, 0, 0], ["O", "2b", 0, 0, 0.5], ["O", "4g", 0.1743, 0.6743, 0]], "relaxed_in": "r²SCAN", "starting_structure": "a calculated one from the Alexandria database"}, "ground_state": {"method": "r²SCAN", "program": "dft", "energy_above_hull_meV_per_atom": 80, "magnetic_order": "none"}, "notes_on_the_results": {"notes": ["Every transition is moved up by 1.05 eV, which makes the least direct gap 4.88 eV, as in HSE06. That is also its band gap, to within 0.02 eV.", "The transition across r²SCAN's least direct gap, at Γ, is forbidden or nearly so: its Kane energy 2|p|²/m is under 0.01 eV. The first transition at that point whose mean Kane energy is 1 eV or more lies 0.73 eV higher.", "Direct absorption that is under 1 per μm, but can still matter in a thick piece, begins at the least direct gap of 4.88 eV.", "Up to 12 eV, the mean ε₂, smoothed by 0.1 eV, has peaks of 6.9 at 8.0 eV and 5.1 at 10.5 eV.", "The onsets share the error of HSE06's gap. In our tests on crystals other than halides to which it gave 4 to 6 eV, HSE06 missed 14 measured band gaps by 0.4 eV on average, nearly always too narrow, and 28 edges of absorption by as much, either way.", "The remaining notes are on the crystal's structure and ground state.", "The crystal lies 80 meV per atom above another structure of this formula, a measured one (COD 1532747) in space group Pnma."]}, "run_times": {"this_property": ["HSE06 single point with band energies (10 atoms, 54 k-points, bands at 4 k-points): 9 s on 16 vCPUs (AMD EPYC).", "r²SCAN single point with independent-particle optics (10 atoms, 175 k-points, 90 bands, k·p interpolation between the k-points): 25 s on 4 vCPUs (AMD EPYC).", "r²SCAN single point with independent-particle optics (10 atoms, 175 k-points, 1 k-point for the optics, 38 empty bands): 8 s on 4 vCPUs (AMD EPYC).", "Together these used 4.6 vCPU-minutes."]}}